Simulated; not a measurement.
{"formula": "InAl2Sb3", "space_group": "Cc", "property": "point defect", "of": {"defect": "In vacancy"}, "method": {"name": "r²SCAN+rVV10 supercell at one k-point, searched from several starting structures in PBEsol, corrected for its size, and set against HSE06's band edges", "program": "VASP 6.6.1, with our DFT code for the band edges and the permittivity, and pydefect 0.10.1 for the correction", "known_error": "This sort of defect wasn't checked systematically, but donors' levels deeper than 0.1 eV were 0.4 eV from measured ones on average, and anion vacancies' 0.6 eV; formation energies were 0.5 eV off for Schottky and Frenkel pairs, nearly all in halides, and a like calculation of neutral oxygen vacancies was 0.8 eV off."}, "notes": ["Charges from +1 to −3 were calculated, in a supercell of 48 atoms whose images lie 11.7 Å apart. There, at one mean-value k-point, away from Γ, VASP relaxed 26 defect structures with PBEsol, and then, with r²SCAN+rVV10, the best at each charge that the defect held. A relaxation stops, often at its first step in the second functional, once it is predicted to gain under 4 meV more in the first or 8 meV in the second, and that gain is counted. One that runs out of steps may have up to 50 meV left. The size correction (after Kumagai and Oba) uses a static permittivity of 12.8 to 12.9 by axis.", "At a charge of −1 or above, the vacancy's holes can bond the anions around it in many ways. So further starting structures brought those anions together, or moved one towards the empty site. The most promising new structures, if any, were also relaxed in r²SCAN+rVV10, and count where it finds them clearly lower. A still lower one isn't ruled out.", "The remaining notes are on the crystal's structure and ground state.", "The gap in r²SCAN+rVV10 is typically 20 to 30% too narrow, by our tests.", "With spin–orbit coupling a gap in r²SCAN+rVV10 is usually too narrow, so it needn't be nearer the real one than the gap without."], "caution": "Some of these results are doubtful; see the notes after them.", "structure": {"cell": {"a": 7.675, "b": 13.308, "c": 7.675, "beta": 109.31}, "sites": [["In", "4a", 0, 0.0856, 0], ["Al", "4a", 0.0003, 0.253, 0.5006], ["Al", "4a", 0.0006, 0.4171, 1.0001], ["Sb", "4a", 0.1111, 0.4177, 0.3686], ["Sb", "4a", 0.1311, 0.2583, 0.8701], ["Sb", "4a", 0.1344, 0.0909, 0.3869]], "relaxed_in": "r²SCAN+rVV10", "starting_structure": "a calculated one from the Alexandria database"}, "values": {"host_band_gap_eV": 1.62, "stable_charges": null, "transition_levels": [{"charges": "+1/-1", "above_valence_band_eV": null, "below_conduction_band_eV": null}, {"charges": "-1/-2", "above_valence_band_eV": null, "below_conduction_band_eV": null}, {"charges": "-2/-3", "above_valence_band_eV": 0.8, "below_conduction_band_eV": 0.82}], "formation_energy_with_fermi_level_at_valence_band_top_eV": {"+1": 2.1, "0": 2.73, "-1": null, "-2": 3.6, "-3": 4.4}, "formation_energy_with_fermi_level_in_mid_gap_eV": null, "growth_for_these_energies": {"favours_the_defect": "most", "chemical_potentials_from_elements_at_0_K_eV": {"In": -0.41}, "in_equilibrium_with": ["elemental Sb", "solid AlSb from the Materials Project", "solid InAlSb₂ from Alexandria"]}, "opposite_growth": {"chemical_potentials_from_elements_at_0_K_eV": {"In": 0.0}, "in_equilibrium_with": ["elemental In"], "adds_to_formation_energy_eV": 0.41}, "unpaired_electrons": {"+1": 0, "-1": 0, "-2": 1, "-3": 0}}, "ground_state": {"method": "r²SCAN+rVV10", "program": "our DFT code", "energy_above_hull_meV_per_atom": 1, "magnetic_order": "none"}, "notes_on_the_results": {"notes": ["Aligned by the mean electrostatic potential, HSE06's valence-band top lies 0.18 eV below r²SCAN+rVV10's, and its conduction-band bottom 0.12 eV above r²SCAN+rVV10's, whose gap is 1.32 eV with the supercell's settings. These values leave out spin–orbit coupling, which narrows the ground state's gap by 0.21 eV. Unless it is said below, a deep level stays put while those edges move, so its depth changes by that edge's shift.", "At a charge of −2 the hole has a wide orbital made of the band's own states, so that hole's energy is counted from the valence-band top, and moves with it from r²SCAN to HSE06.", "At a charge of −3, its 4 nearest Sb (at first 2.81 Å away) move about 0.4 Å inwards. At a charge of −2, with one unpaired electron and 38% of the atoms' spin on two Sb, its 4 nearest Sb (at first 2.81 Å away) move about 0.4 Å inwards. At a charge of +1, one Sb atom nearby moves 2.5 Å, into the empty site, and then has 3 Sb at 2.90 Å.", "At a charge of −1 it or the atoms near it can rearrange, but the best such structure that was found misses being stable by 0.38 eV where it comes nearest: one Sb atom nearby moves 2.5 Å, into the empty site, and then has 3 Sb at 2.89 to 2.92 Å.", "These energies put the crystal 1 meV per atom above its competing phases of other formulas, which is within the functional's error, so it is taken as level with them, which narrows the chemical potentials' range or fixes them.", "The following capture's numbers are only for information, and aren't settled, since a carrier has a wide orbital, which so small a cell confines. At a charge of −2 the defect can capture an electron from the conduction-band bottom, which frees 0.82 eV. The atoms then move, by 2.0 amu^½ Å in mass-weighted distance, and give 0.08 eV to phonons, so the emission peaks at 0.74 eV. They relax too little within the cell for the phonons' energy to be told from noise, but by a classical estimate the band is 0.15 eV wide at half its height at 300 K. As it came, that energy is 23 meV, for a Huang–Rhys factor of 3.3, which is only for information. The two states' parabolas cross 1.8 eV up, which is the classical barrier to capture without light. Any error in HSE06's gap passes into these energies.", "The closed shell at a charge of −1 came out unstable beside a stable open one, from whose structure it wasn't started. So a lower form or spin of it may have been missed, and its energy and levels aren't settled. That charge may be the lowest in mid-gap, so the energy there isn't settled.", "These numbers aren't settled, and are only for information. The charges that came out stable are +1, −2 and −3. With the Fermi level at the valence-band top, the formation energy came out at 3.48 eV at a charge of −1. Counted from the valence-band top, the runs put the level (+1/−2) at 0.50 eV. In mid-gap the formation energy came out at 1.97 eV.", "With the Fermi level less than 0.15 eV below the conduction-band bottom its energy is below zero, so it would form until it had pushed the Fermi level back.", "The size correction reaches 1.7 eV, so the energy at a charge of −3 is less sure. No charge more positive than +1 was calculated, though one was stable low in the gap for most such vacancies that we took further, so a level may be missing. At a charge of +1 it has in effect become Sb on In's site beside a vacancy of Sb. No barrier to that change was calculated, so a plain vacancy may persist, with other levels. Only the nearest neighbours are listed, so longer bonds may be left out."]}, "run_times": {"this_property": ["Our DFT code, r²SCAN single point, 2 runs (12 atoms): 11 s (3×3×3 k-mesh) and 29 s (5×5×5 k-mesh) on 4 vCPUs (AMD EPYC).", "Our DFT code, r²SCAN single point with band energies (12 atoms, 3×3×3 k-mesh, bands at 72 k-points): 20 s on 16 vCPUs (AMD EPYC).", "Our DFT code, r²SCAN single point with band energies, 3 runs (12 atoms): from 13 s (3×3×3 k-mesh, bands at 8 k-points) to 20 s (4×4×4 k-mesh, bands at 4 k-points) on 4 vCPUs (AMD EPYC), summing to 53 s.", "Our DFT code, HSE06 single point with band energies (12 atoms, 36 k-points, bands at 2 k-points): 2.5 min on 16 vCPUs (AMD EPYC).", "Our DFT code, r²SCAN DFPT Γ-point phonons, permittivity and Born charges with their ground state (12 atoms, 4×4×4 k-mesh, 6×6×6 k-mesh for the density and further k-points of its own for the field's response): 7.3 min on 16 vCPUs (AMD EPYC).", "pydefect, finite-size charge corrections, 30 runs: 2 to 3 s each on 4 vCPUs (AMD EPYC), summing to 66 s.", "Its runs, timed or not, include those on the perfect crystal, and any on an element, but not those behind its hull of competing phases."]}}